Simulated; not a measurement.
{"material": "amorphous Zr₅₅Hf₂₆Si₁₂B₇", "family": "amorphous metals", "design": {"base": "Zr", "second": "B", "second_percent": 7, "third": "Si", "third_percent": 12, "fourth": "Hf", "fourth_percent": 26}, "nominal_atomic_percent": {"B": 7.0, "Hf": 26.0, "Si": 12.0, "Zr": 55.0}, "method": "One cell of this glass, which learned potentials quenched from the melt and DFT then relaxed. One cell's values scatter about the glass's. So fast a quench leaves more disorder than a real glass has, and the composition may really crystallise or unmix. VASP then calculated the cells in r²SCAN at one k-point, without spin. A cell counts as relaxed if no force is over 0.15 eV/Å. For the moduli, our DFT code relaxed the atoms of this cell further, to a tolerance of 0.01 eV/Å, in r²SCAN at one k-point, at VASP's volume and with spin treated as in VASP. No atom moved by more than 0.13 Å. Our DFT code then relaxed the atoms again under each of six strains, at ±1%. A cell gives no moduli if an atom then moves by over 0.15 Å. One k-point is coarse for a metal, so a finer mesh could move the moduli either way. The moduli are Voigt's averages, an upper bound. Neighbours are counted within the mean of their solid-angle shells (but within 0.4 Å of the sum of their covalent radii for a pair of B or P with B, Si, P or Ge), and their means are over the atoms. The mean bond length averages each kind of bond's median. The formation energy is from the elements' crystals and molecules, whose runs had their own cutoff and k-meshes, with no correction.", "check_against_measurements": {"summary": "Against measurements on amorphous metals, this method's mean error, and its root-mean-square error in a change, were: density 3% high and 9% (31 cases); Young's modulus 9% low and 17% (58 cases, and 2 with no value). Over amorphous materials of all sorts, they were 1% high and 2% for 50 bond lengths, and 1% high and 13% for 53 coordination numbers. No formation energy or thermal conductivity was compared. Magnetisations were compared almost only for alloys rich in Fe, Co and Ni. The spins start parallel, so a dilute alloy can keep a moment here and really be no ferromagnet, as Co₄₅Y₅₅ did, with 0.12 T. Moduli for which DFT relaxed the atoms under strain, as here, weren't compared with measurements. In those that were, a learned potential proposed how the atoms shift, which relaxes them less fully, and so gives stiffer values. So this record's method is probably further below measured moduli, on average, than that comparison shows.", "properties": {"density": {"bar": "missed, with an error in a change of 9%, against a bar of 5.5% and 80% for predicting no change", "least_change_taken_as_resolved": "10%"}, "Young's modulus": {"bar": "unchecked", "least_change_taken_as_resolved": "22%"}}}, "atoms_in_the_cell": {"B": 8, "Hf": 26, "Si": 12, "Zr": 56}, "density_g_per_cm3": 8.047, "youngs_modulus_gpa": 78.242, "mean_coordination": 11.922, "mean_bond_length_angstrom": 3.071, "formation_energy_ev_per_atom": -0.182, "bulk_modulus_gpa": 103.067, "shear_modulus_gpa": 28.483, "failures": [], "structure_from_the_learned_potential": {"cubic_cell_side_angstrom": 12.831, "positions_angstrom": {"B": [[10.919, 2.95, 11.55], [0.864, 11.523, 10.17], [7.324, 7.411, 5.872], [2.736, 6.515, 4.604], [9.658, 3.649, 10.442], [8.874, 9.571, 1.831], [6.172, 6.394, 3.151], [1.566, 5.398, 0.136]], "Hf": [[10.569, 9.744, 3.722], [0.191, 8.784, 2.325], [3.527, 3.075, 10.816], [2.267, 6.709, 2.193], [4.168, 0.799, 7.855], [4.301, 12.706, 1.636], [10.067, 12.757, 3.914], [2.502, 8.933, 4.459], [4.794, 5.856, 9.75], [12.264, 6.826, 7.748], [2.76, 10.291, 1.882], [5.247, 10.306, 3.755], [0.041, 9.306, 6.222], [10.977, 10.617, 10.624], [0.107, 7.129, 12.456], [8.028, 0.499, 6.295], [11.243, 2.066, 1.167], [7.951, 11.228, 11.307], [5.175, 2.534, 0.797], [7.2, 5.346, 1.378], [10.644, 4.881, 5.055], [1.419, 0.767, 2.444], [1.567, 0.943, 9.498], [12.756, 11.951, 4.785], [6.639, 3.866, 11.34], [6.407, 11.497, 8.518]], "Si": [[6.401, 3.054, 3.215], [6.849, 0.221, 0.406], [9.93, 4.31, 2.441], [5.538, 12.375, 5.802], [3.552, 8.275, 9.302], [8.094, 10.835, 3.273], [6.077, 6.72, 12.068], [8.5, 3.33, 6.413], [4.009, 10.879, 12.38], [5.396, 3.124, 8.869], [11.162, 9.24, 8.283], [1.158, 3.518, 9.386]], "Zr": [[5.099, 7.823, 1.662], [2.985, 11.984, 4.578], [10.188, 10.971, 6.413], [9.64, 7.706, 6.278], [0.56, 3.234, 11.994], [6.442, 10.42, 1.025], [5.896, 2.752, 5.949], [1.003, 10.303, 12.253], [3.204, 3.959, 7.538], [10.244, 7.035, 2.348], [8.521, 9.214, 9.045], [1.884, 5.981, 10.092], [12.518, 5.007, 1.893], [7.687, 5.269, 4.54], [9.315, 12.059, 1.08], [8.088, 6.209, 10.192], [12.038, 0.29, 11.618], [10.631, 7.685, 10.526], [12.255, 11.72, 1.718], [6.871, 5.293, 7.525], [12.204, 11.958, 8.247], [7.999, 2.353, 8.866], [9.889, 4.918, 12.622], [12.237, 2.472, 4.007], [3.347, 11.079, 9.831], [9.929, 4.844, 8.097], [3.174, 8.127, 12.044], [6.719, 0.32, 3.283], [1.852, 11.528, 7.303], [10.819, 1.689, 6.428], [5.819, 9.225, 10.798], [2.279, 3.432, 1.634], [8.94, 1.513, 11.542], [8.211, 2.457, 1.223], [7.681, 8.169, 3.418], [3.976, 5.244, 0.007], [5.435, 0.557, 10.904], [5.068, 7.249, 5.108], [10.933, 9.428, 0.484], [1.777, 4.366, 4.588], [0.84, 8.998, 9.478], [3.842, 1.94, 3.952], [11.796, 5.029, 10.308], [1.394, 1.523, 6.346], [2.434, 7.15, 7.008], [4.482, 4.86, 3.282], [11.357, 2.177, 9.306], [0.099, 6.853, 4.606], [4.162, 10.002, 6.865], [2.283, 0.369, 12.307], [7.443, 10.092, 5.878], [9.312, 12.489, 8.978], [6.032, 8.148, 7.899], [8.919, 2.409, 4.012], [12.789, 4.05, 7.072], [8.274, 8.232, 12.667]]}}, "structure_relaxed_by_dft": {"cubic_cell_side_angstrom": 12.804, "positions_angstrom": {"B": [[10.788, 2.806, 11.591], [0.771, 11.351, 9.92], [7.19, 7.395, 6.007], [2.679, 6.529, 4.63], [9.581, 3.515, 10.414], [9.015, 9.502, 1.922], [6.206, 6.393, 3.144], [1.673, 5.588, 12.77]], "Hf": [[10.805, 9.704, 3.601], [0.331, 8.647, 2.139], [3.495, 3.137, 10.803], [2.379, 6.654, 2.172], [4.051, 0.712, 7.882], [4.213, 12.566, 1.725], [10.479, 0.057, 3.56], [2.343, 9.007, 4.41], [4.809, 5.791, 9.781], [12.07, 6.93, 7.736], [3.02, 9.899, 1.779], [5.243, 10.306, 3.788], [12.77, 9.397, 6.151], [10.97, 10.766, 10.601], [12.729, 7.177, 12.291], [8.044, 0.367, 6.199], [11.433, 2.205, 1.174], [7.876, 11.117, 11.293], [5.191, 2.444, 0.786], [7.292, 5.162, 1.54], [10.466, 5.064, 5.013], [1.263, 1.174, 2.7], [1.634, 0.772, 9.788], [12.749, 12.19, 4.968], [6.742, 3.744, 11.237], [6.311, 11.472, 8.474]], "Si": [[6.435, 2.998, 3.147], [6.828, 0.169, 0.444], [9.972, 4.314, 2.386], [5.477, 12.372, 5.793], [3.408, 8.169, 9.381], [8.302, 10.837, 3.448], [6.414, 6.432, 12.052], [8.416, 3.216, 6.407], [4.109, 10.86, 12.357], [5.36, 3.036, 8.88], [10.971, 9.44, 8.2], [1.172, 3.347, 9.244]], "Zr": [[5.255, 7.723, 1.538], [2.959, 12.095, 4.666], [9.964, 10.859, 6.005], [9.499, 7.674, 6.381], [0.571, 3.267, 11.906], [6.524, 10.353, 1.15], [5.857, 2.53, 5.944], [1.142, 10.527, 12.15], [3.245, 4.058, 7.464], [10.285, 7.089, 2.119], [8.323, 9.168, 9.044], [1.824, 5.897, 10.031], [12.489, 5.076, 1.684], [7.523, 5.253, 4.748], [9.297, 11.968, 1.089], [8.166, 6.166, 10.043], [12.013, 0.318, 11.828], [10.531, 7.785, 10.429], [0.056, 11.621, 1.958], [6.789, 5.188, 7.581], [12.044, 12.072, 8.064], [7.94, 2.178, 8.784], [9.832, 4.918, 12.526], [12.053, 2.796, 4.007], [3.425, 10.97, 9.822], [9.892, 4.692, 8.055], [2.899, 8.03, 12.115], [6.734, 0.277, 3.267], [1.747, 11.577, 7.449], [10.775, 1.687, 6.359], [5.766, 8.943, 10.939], [2.292, 3.603, 1.545], [8.851, 1.311, 11.396], [8.368, 2.331, 1.161], [7.78, 8.126, 3.519], [4.131, 5.269, 12.787], [5.415, 0.621, 10.882], [4.987, 7.391, 4.985], [11.078, 9.671, 0.516], [1.792, 4.365, 4.584], [0.677, 8.952, 9.458], [3.842, 1.987, 3.834], [11.699, 4.995, 10.266], [1.287, 1.653, 6.562], [2.299, 7.229, 6.981], [4.508, 4.839, 3.446], [11.373, 2.1, 9.308], [0.131, 6.834, 4.539], [4.002, 10.057, 6.81], [2.313, 0.626, 12.609], [7.173, 9.982, 5.935], [9.221, 12.225, 8.825], [5.787, 8.136, 7.932], [8.907, 2.427, 3.979], [12.681, 4.201, 7.06], [8.36, 8.284, 12.641]]}}, "run_times": ["tight r²SCAN relaxation in our DFT code, 6 runs (98 to 102 atoms): 37 to 108 s each on 16 vCPUs (AMD EPYC, Intel Xeon).", "r²SCAN relaxations in our DFT code at a strain of each sign, 14 runs (98 to 102 atoms): 69 to 315 s each on 16 vCPUs (AMD EPYC, Intel Xeon)."]}